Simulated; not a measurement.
{"formula": "Sr2Pd6ZnSi", "space_group": "C2/m", "property": "electric field gradients and quadrupole couplings", "method": {"name": "r²SCAN", "program": "our DFT code", "known_error": "In our tests on 74 crystals, 83 quadrupole couplings of various elements lay typically 10% from the measured ones, and within 25% four times in five, though small ones can be far off."}, "notes": ["The gradients are for atoms at rest. Vzz is the tensor's principal value of largest size. A coupling is the size of eQVzz/h, for the isotope's tabulated quadrupole moment Q (Stone, IAEA, INDC(NDS)-0833, 2021). A site's number counts its element's sites in the structure's order."], "caution": "Some of these results are doubtful; see the notes after them.", "values": {"sites": {"Sr": {"Vzz_1e21_V_per_m2": 0.44, "asymmetry": 0.92, "isotope": "87Sr", "quadrupole_coupling_size_MHz": 3.26, "highest_NQR_line_MHz": 0.504}, "Pd1": {"Vzz_1e21_V_per_m2": -9.39, "asymmetry": 0.35, "isotope": "105Pd", "quadrupole_coupling_size_MHz": 150, "highest_NQR_line_MHz": 43.9}, "Pd2": {"Vzz_1e21_V_per_m2": -11.1, "asymmetry": 0.44, "isotope": "105Pd", "quadrupole_coupling_size_MHz": 177, "highest_NQR_line_MHz": 51.3}, "Zn": {"Vzz_1e21_V_per_m2": -9.49, "asymmetry": 0.26, "Vzz_axis": "at 38° to its shortest bond (to Pd)", "isotope": "67Zn", "quadrupole_coupling_size_MHz": 28.0, "highest_NQR_line_MHz": 8.29}, "Si": {"Vzz_1e21_V_per_m2": -4.69, "asymmetry": 0.02}}}, "structure": {"cell": {"a": 11.672, "b": 5.651, "c": 7.993, "beta": 129.72}, "sites": [["Sr", "4i", 0.2632, 0, 0.8036], ["Pd", "4i", 0.2508, 0, 0.382], ["Pd", "8j", 0.013, 0.2437, 0.2809], ["Zn", "2a", 0, 0, 0], ["Si", "2d", 0, 0.5, 0.5]], "relaxed_in": "r²SCAN", "starting_structure": "a calculated one from the Alexandria database"}, "ground_state": {"method": "r²SCAN", "program": "our DFT code", "energy_above_hull_meV_per_atom": 95, "magnetic_order": "none"}, "notes_on_the_results": {"notes": ["The gradient at Pd1 and Pd2 is what is left of large parts that cancel. In our repeats of gradients over 0.3 × 10²¹ V/m² that passed our other checks, our DFT code's and VASP's sizes differed by over a quarter at 3 of 36 sites of Pd and 12 of 55 of Pt.", "At Sr, Pd1, Pd2 and Si, a coarser mesh of k-points may change the gradient by up to a quarter, or by 0.04 × 10²¹ V/m² where it is small.", "Where the asymmetry is near 1, Vzz's sign and axis say little."]}, "run_times": {"this_property": ["Our DFT code, r²SCAN single point with electric field gradients, 2 runs (10 atoms): 16 s (968 k-points) and 28 s (2,025 k-points) on 16 vCPUs (AMD EPYC)."]}}